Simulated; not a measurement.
{"formula": "CsKMgCl4", "space_group": "P2_1/m", "property": "spin–orbit splittings at the band edges", "method": {"name": "r²SCAN with spin–orbit coupling", "program": "dft", "known_error": "In our tests on 11 semiconductors with no atom heavier than tellurium, r²SCAN's split-off energies were typically 5% under the measured ones (in Carrier and Wei, arXiv:cond-mat/0403409), while its gaps are usually too narrow, and its spin splittings have had only one test against measurement (Sakano et al., arXiv:1205.3005)."}, "notes": ["The bands, and so the gap, were made self-consistent with spin–orbit coupling, with no atom moved.", "The crystal has an inversion, which with time reversal keeps every level twofold, so no band's spins are split.", "Coordinates of k are in the reciprocal axes of the conventional cell.", "The remaining notes are on the crystal's structure and ground state.", "The gap of a halide in r²SCAN+rVV10 is typically 25 to 35% too narrow, by our tests."], "caution": "The crystal's structure or ground state is in some doubt; see the notes after the results.", "structure": {"cell": {"a": 6.472, "b": 7.179, "c": 9.982, "beta": 113.12}, "sites": [["Cs", "2e", 0.142, 0.25, 0.4035], ["K", "2e", 0.3142, 0.25, 0.9777], ["Mg", "2e", 0.6751, 0.25, 0.786], ["Cl", "2e", 0.9108, 0.25, 0.6641], ["Cl", "2e", 0.8689, 0.25, 0.0382], ["Cl", "4f", 0.5545, 0.4906, 0.2656]], "relaxed_in": "r²SCAN+rVV10", "starting_structure": "a calculated one from the Alexandria database"}, "values": {"r²SCAN_gap_without_the_coupling_eV": 5.78, "r²SCAN_gap_with_the_coupling_eV": 5.77, "valence_top_at": "zone-boundary point k = (0.5, 0, −0.5)", "conduction_bottom_at": "Γ", "valence_spin_splitting_meV": 0, "valence_spin_splitting_coefficient_α_eV_Å": 0, "conduction_spin_splitting_meV": 0, "conduction_spin_splitting_coefficient_α_eV_Å": 0}, "ground_state": {"method": "r²SCAN+rVV10", "program": "dft", "energy_above_hull_meV_per_atom": 55, "magnetic_order": "none"}, "notes_on_the_results": {"notes": ["Without the coupling, neither edge is a threefold level that lies clear of the other bands, so no split-off energy is given.", "The remaining notes are on the crystal's structure and ground state.", "The crystal's relaxation moved far from the starting structure."]}, "run_times": {"this_property": ["r²SCAN single point, 2 runs (14 atoms): 10 s (24 k-points) and 20 s (90 k-points) on 4 vCPUs (Intel Xeon).", "r²SCAN single point with band energies (14 atoms, 24 k-points, bands at 71 k-points): 12 s on 16 vCPUs (Intel Xeon).", "r²SCAN single point with band energies (14 atoms, 24 k-points, bands at 10 k-points): 12 s on 4 vCPUs (Intel Xeon).", "r²SCAN+SOC single point with band energies (14 atoms, 24 k-points, with a search for the band edges over many further k-points): 13 s on 16 vCPUs (Intel Xeon).", "Together these used 9.5 vCPU-minutes."]}}